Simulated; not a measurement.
{"formula": "Mg2Ga5", "space_group": "I4/mmm", "property": "orbital make-up of the electronic states", "method": {"name": "r²SCAN, with Löwdin's projections of the states", "program": "our DFT code", "known_error": "In our tests on 61 crystals, our DFT code and VASP agreed within 0.05 eV on a centre and 1 point on a share nine times in ten, but another choice of orbitals often changes a share by 10 to 60% of itself, and typically moves a centre by 0.1 eV, or by 0.3 for an early metal's d and 0.7 for a metal's p."}, "notes": ["Our DFT code projects the states on free atoms' orbitals, made orthogonal by Löwdin's method, and our own script averages over energy, so counts and shares are approximate.", "A shell's centre is the mean energy of the middle 80% of its filled states, over all its element's atoms, and its marks are the means around their 10% and 90% points. Its count includes its share of the bonds, so a formally empty shell has one too.", "Energies are from the Fermi level, and states are counted down to −17 eV. A shell may have gaps between its marks, so its centre is a mean and needn't be a level. Weight in a distant band can pull a mark far out, and the centre too.", "Densities of states are of both spins, and are converged to about 5%, except beside narrow peaks and in dips. Those at the Fermi level are averaged over about 0.1 eV, so beside a steep edge they take in its tail.", "The rest of the states lies in shells that aren't named, such as most elements' outer s, or in no orbital, as between the atoms. Most metals' empty p shells aren't projected on, so their neighbours' counts and shares take in part of that weight."], "structure": {"cell": {"a": 8.568, "c": 7.067}, "sites": [["Mg", "8h", 0.2008, 0.2008, 0], ["Ga", "4e", 0, 0, 0.2055], ["Ga", "16n", 0, 0.2985, 0.3181]], "relaxed_in": "r²SCAN", "starting_structure": "a calculated one from the Materials Project"}, "values": {"filled_shells": {"Ga 4s": {"electrons_per_atom": 1.2, "centre_eV": -6.55, "lower_mark_eV": -9.8, "upper_mark_eV": -2.2}, "Ga 4p": {"electrons_per_atom": 2.4, "centre_eV": -3.44, "lower_mark_eV": -8.1, "upper_mark_eV": -0.7}}, "states_at_the_fermi_level_per_eV_per_atom": 0.23, "mean_states_per_eV_per_atom_in_ranges_from_the_fermi_level": {"−1.5 to 0 eV": 0.32, "−0.3 to 0 eV": 0.21, "0 to 0.3 eV": 0.2, "0 to 1.5 eV": 0.27}, "shares_at_the_fermi_level_percent": {"Ga 4p": 77, "Ga 4s": 14, "the rest": 9}, "states_at_the_fermi_level_per_eV_per_atom_of_its_element": {"Ga 4s": 0.044, "Ga 4p": 0.25}}, "ground_state": {"method": "r²SCAN", "program": "our DFT code", "energy_above_hull_meV_per_atom": 0, "magnetic_order": "none"}, "notes_on_the_results": {"notes": ["Within 1.5 eV of the Fermi level the density of states, per eV and atom and averaged over about 0.1 eV, is highest (0.41) at −1.30 eV. Within 1.5 eV of the Fermi level it is lowest (0.18) at +0.40 eV."]}, "run_times": {"this_property": ["Our DFT code, r²SCAN single point with density of states (14 atoms, 7×7×7 k-mesh, 12×12×12 k-mesh for the density of states): 26 s on 16 vCPUs (AMD EPYC)."]}}